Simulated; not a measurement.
{"formula": "Au5Zn", "space_group": "C2/m", "property": "electric field gradients and quadrupole couplings", "method": {"name": "r²SCAN", "program": "dft", "known_error": "These runs use's own PAW data, which differ from the ground state's."}, "notes": ["The gradients are for atoms at rest. Vzz is the tensor's principal value of largest size. A coupling is the size of eQVzz/h, for the isotope's tabulated quadrupole moment Q (Stone, IAEA, INDC(NDS)-0833, 2021). A site's number counts its element's sites in the structure's order.", "Spin–orbit coupling is left out, which can move the gradients at and beside Au. In our tests it moved some heavy elements' by next to nothing, and Bi's in Bi₂Se₃ by over half."], "caution": "Some of these results are doubtful; see the notes after them.", "structure": {"cell": {"a": 4.974, "b": 8.83, "c": 4.935, "beta": 109.66}, "sites": [["Au", "2a", 0, 0, 0], ["Au", "4g", 0, 0.3387, 0], ["Au", "4h", 0, 0.1661, 0.5], ["Zn", "2d", 0, 0.5, 0.5]], "relaxed_in": "r²SCAN", "starting_structure": "a calculated one from the Alexandria database"}, "values": {"sites": {"Au1": {"Vzz_1e21_V_per_m2": 8.69, "asymmetry": 0.75, "Vzz_axis": "towards a neighbouring Zn", "isotope": "197Au", "quadrupole_coupling_size_MHz": 115, "highest_NQR_line_MHz": 62.6}, "Au2": {"Vzz_1e21_V_per_m2": 6.13, "asymmetry": 0.52, "Vzz_axis": "at 31° to its shortest bond (to Zn)", "isotope": "197Au", "quadrupole_coupling_size_MHz": 81.1, "highest_NQR_line_MHz": 42.4}, "Au3": {"Vzz_1e21_V_per_m2": -7.26, "asymmetry": 0.13, "Vzz_axis": "at 27° to its shortest bond (to Au)", "isotope": "197Au", "quadrupole_coupling_size_MHz": 96.0, "highest_NQR_line_MHz": 48.1}, "Zn": {"Vzz_1e21_V_per_m2": -0.73, "asymmetry": 0.11, "isotope": "67Zn", "quadrupole_coupling_size_MHz": 2.15, "highest_NQR_line_MHz": 0.644}}}, "ground_state": {"method": "r²SCAN", "program": "dft", "energy_above_hull_meV_per_atom": 24, "magnetic_order": "none"}, "notes_on_the_results": {"notes": ["At Au2, a coarser mesh of k-points changes the gradient by 5%.", "By Löwdin's projections in the DFT code, Au1's d orbitals hold 9.78 electrons, and dxy + dx²−y² − (dxz + dyz)/2 − dz² is 0.00, with z along the axis of Vzz; Au2's d orbitals hold 9.78 electrons, and dxy + dx²−y² − (dxz + dyz)/2 − dz² is 0.00, with z along the axis of Vzz; Au3's d orbitals hold 9.78 electrons, and dxy + dx²−y² − (dxz + dyz)/2 − dz² is +0.01, with z along the axis of Vzz. These counts move charge from anions to cations, so they compare only between sites with like neighbours, and to about 0.03 electron. A positive imbalance makes Vzz more positive, but uneven p orbitals, which aren't counted, often outweigh it.", "The gradient at Au1, Au2 and Au3 is less sure than the known error says. Those of linear gold(I) were 11 to 38% too small, and those of square-planar gold(III) up to 1.9 mm/s off, most of all where the measured one is near zero.", "At Zn, a coarser mesh of k-points may change the gradient by up to a quarter, or by 0.04 × 10²¹ V/m² where it is small.", "The remaining notes are on the crystal's structure and ground state.", "Another structure of this formula, one from Alexandria in space group Cmmm, lies 14 meV per atom below the crystal."]}, "run_times": {"this_property": ["r²SCAN single point with electric field gradients (6 atoms, 4,624 k-points): 74 s on 16 vCPUs (Intel Xeon).", "r²SCAN single point with electric field gradients on a coarser k-mesh as a check (6 atoms, 13×13×13 k-mesh): 1.9 min on 4 vCPUs (Intel Xeon).", "r²SCAN single point (6 atoms, 10×10×10 k-mesh): 1.9 min on 4 vCPUs (Intel Xeon).", "Together these used 35 vCPU-minutes."]}}